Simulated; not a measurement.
{"formula": "In2Sn3Bi2", "space_group": "Pnnm", "property": "plasma frequency and Fermi velocity", "method": {"name": "r²SCAN+rVV10", "program": "The DFT code and BoltzTraP2 26.3.1", "known_error": "In our tests on 28 metals, its plasma frequencies missed the measured ones by 13% in the median and were mostly too high, most of all in the magnets Fe and FeSn, at 1.7 and 2.6 times the measured."}, "notes": ["BoltzTraP2 interpolated the bands from 8082 irreducible k-points. The sums over the Fermi surface are at 300 K, without spin–orbit coupling. The plasma frequency is Drude's, unscreened. All electrons are taken to have one mean free path λ, which isn't calculated. Correlations that make electrons heavier are left out."], "values": {"plasma_frequency_eV": 5.16, "rms_fermi_velocity_1e5_m_per_s": 7.83, "resistivity_times_mean_free_path_1e-16_ohm_m2": 15.9, "lowest_plasma_frequency_eV": 4.03, "highest_plasma_frequency_eV": 6.39, "resistivity_times_mean_free_path_along_best_axis_1e-16_ohm_m2": 11.2, "resistivity_times_mean_free_path_along_worst_axis_1e-16_ohm_m2": 23.0}, "structure": {"cell": {"a": 6.618, "b": 10.668, "c": 5.667}, "sites": [["In", "4g", 0.1807, 0.2711, 0], ["Sn", "2a", 0, 0, 0], ["Sn", "4g", 0.4115, 0.8629, 0], ["Bi", "4g", 0.2836, 0.578, 0]], "relaxed_in": "r²SCAN+rVV10", "starting_structure": "a calculated one from the Alexandria database"}, "ground_state": {"method": "r²SCAN+rVV10", "program": "dft", "energy_above_hull_meV_per_atom": 138, "magnetic_order": "none"}, "notes_on_the_results": {"notes": ["The plasma frequency is 6.39 eV along c, 4.77 along b and 4.03 along a, with a root mean square of 5.16. On their own k-mesh, these sums have 0.47 states per eV and atom at the Fermi level.", "The resistivity times λ is 11.2 × 10⁻¹⁶ Ω m² along c, 17.9 along b and 23.0 along a, with a harmonic mean of 15.9.", "The remaining notes are on the crystal's structure and ground state.", "The crystal's relaxation began in space group P2_1/c with 14 atoms in the primitive cell, and ended within 0.03 Å of the higher symmetry of space group Pnnm."]}, "run_times": {"this_property": ["r²SCAN+rVV10 single point with band energies, 4 runs (14 atoms, 120 k-points): from 3 s (bands at 62 k-points) to 6 s (bands at 1,617 k-points) on one H100 GPU, summing to 18 s.", "r²SCAN+rVV10 single point with band energies, 12 runs (14 atoms, 120 k-points): from 27 s (bands at 164 k-points) to 6.2 min (bands at 1,463 k-points) on 16 vCPUs, summing to 23 min.", "BoltzTraP2, band interpolation and Boltzmann transport, 5 runs (14 atoms, 12 bands): from 6 s (62 irreducible k-points) to 52 s (2,926 irreducible k-points) on 4 vCPUs (Intel Xeon), summing to 1.7 min.", "BoltzTraP2, band interpolation and Boltzmann transport (14 atoms, 12 bands, 8,082 irreducible k-points): 2.9 min on 32 vCPUs (Intel Xeon).", "Together these used 7.9 vCPU-hours and 18 s of an H100."]}}